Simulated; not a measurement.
{"material": "amorphous Al₀.₅Hf₀.₅O₁.₂₇N₀.₃₂ on Si", "family": "amorphous insulators on silicon, germanium and other cubic channels", "design": {"channel": "Si", "host": "Hf", "guest": "Al", "share": 0.5, "nitrogen": 0.2}, "what": "one cell of amorphous Al₀.₅Hf₀.₅O₁.₂₇N₀.₃₂", "formula": "Al22Hf22N14O56", "method": "Quenched from the melt with the learned potential PET-MAD, which also gave the vibrations, and relaxed with its cell in r²SCAN (our DFT code). The gap with vibrations is from one snapshot, so its difference from the gap at rest is noisy. A gap is at Γ. It passes over one filled level for every 20 anions, and up to as many empty ones that are spread over fewer than ten atoms. The optical permittivity is from r²SCAN in VASP.", "check_against_measurements": {"summary": "This method failed its check, against internal photoemission from one group on 12 channels and photoemission from seven groups on silicon. Between channels, a change in the insulator's conduction edge over the channel's valence edge was 0.68 eV off (root mean square), where 0.5 was allowed and predicting no change gives 0.70. A change of insulator was 0.69 eV off for electrons, against 0.64, and 0.87 for holes, against 0.92. Without silica, both were about twice as far off as predicting no change. Against internal photoemission, the conduction edges of insulators other than silica lay 0.5 eV too low on silicon, on average, and 0.5 eV too high on germanium. Barriers for holes were 0.7 eV too high on average, and Al₂O₃'s and HfO₂'s on silicon 0.9 to 2.3 eV too high. Nine of the alloy channels weren't compared, SiGe among them. The channel's gap, which the barrier for electrons subtracts, is unchecked, as are the density, the permittivity and the bonds.", "properties": {}}, "caveats": ["By our own rule, a cell is partly crystallised if its cations' strongest Bragg peak is over half a perfect crystal's. Glassy ones have 0.15 to 0.4 of it, and some lie between.", "The hybrid's gaps of these glasses can miss those of real films by about 2 eV either way. Silica's is 9.9 eV against a measured 8.9 (Afanas'ev and Stesmans, 2000)."], "quench_ps": 13.8, "partly_crystallised": false, "density_g_cm3": 6.563, "optical_permittivity_zz": 3.87, "gap_ev": {"r2scan": 3.83, "hse06": 4.718, "dielectric_dependent_pbe0": 5.533, "dielectric_dependent_pbe0_with_vibrations": 5.521}, "cations": {"Al": {"anions_around": 4.318, "median_bond_angstrom": 1.821}, "Hf": {"anions_around": 6.091, "median_bond_angstrom": 2.117}}, "largest_force_left_ev_angstrom": 0.03, "structure_from_learned_potential": {"lattice_angstrom": [[11.251, 0.0, 0.0], [0.0, 11.251, 0.0], [0.0, 0.0, 11.251]], "sites_fractional": [["Hf", 0.7075, 0.6492, 0.3111], ["Al", 0.1927, 0.793, 0.2989], ["Al", 0.7549, 0.9362, 0.2057], ["Al", 0.03, 0.1053, 0.5018], ["Hf", 0.4598, 0.1223, 0.0843], ["O", 0.0568, 0.5083, 0.8069], ["O", 0.7116, 0.053, 0.1034], ["N", 0.5712, 0.1025, 0.9285], ["Hf", 0.6204, 0.5429, 0.7272], ["O", 0.9178, 0.8695, 0.5401], ["O", 0.7716, 0.9375, 0.8007], ["O", 0.2888, 0.2138, 0.3461], ["Al", 0.4469, 0.2573, 0.3658], ["O", 0.177, 0.7453, 0.668], ["O", 0.4365, 0.0429, 0.254], ["O", 0.1602, 0.555, 0.0259], ["O", 0.4596, 0.7364, 0.0084], ["O", 0.4995, 0.8301, 0.444], ["O", 0.0458, 0.6339, 0.505], ["Al", 0.1919, 0.2106, 0.9975], ["O", 0.8102, 0.6338, 0.1515], ["Hf", 0.0521, 0.8875, 0.6655], ["Al", 0.7692, 0.1946, 0.1376], ["Al", 0.2958, 0.0535, 0.3326], ["O", 0.7551, 0.2467, 0.2797], ["O", 0.7979, 0.3211, 0.4775], ["Hf", 0.9733, 0.7495, 0.1261], ["N", 0.2649, 0.7406, 0.8937], ["O", 0.3614, 0.2722, 0.5528], ["Al", 0.9768, 0.3307, 0.113], ["O", 0.0692, 0.8831, 0.8436], ["Hf", 0.7906, 0.0702, 0.6844], ["Hf", 0.6742, 0.2468, 0.871], ["O", 0.0383, 0.1351, 0.3498], ["O", 0.803, 0.137, 0.88], ["N", 0.139, 0.0682, 0.049], ["N", 0.719, 0.0078, 0.3461], ["Hf", 0.0222, 0.5375, 0.3513], ["O", 0.4892, 0.2789, 0.2085], ["Hf", 0.0356, 0.0453, 0.1972], ["O", 0.8437, 0.5535, 0.4064], ["Al", 0.7992, 0.3909, 0.3353], ["O", 0.7275, 0.4239, 0.8369], ["Al", 0.1983, 0.6497, 0.5469], ["Hf", 0.7666, 0.487, 0.0266], ["N", 0.6647, 0.9622, 0.5775], ["O", 0.7487, 0.7606, 0.4453], ["O", 0.5365, 0.3981, 0.6397], ["N", 0.1344, 0.3357, 0.0819], ["Hf", 0.2082, 0.3412, 0.4687], ["Al", 0.7167, 0.0075, 0.9438], ["O", 0.6619, 0.803, 0.2112], ["O", 0.137, 0.9906, 0.5448], ["O", 0.9786, 0.0671, 0.707], ["O", 0.5944, 0.5388, 0.0842], ["O", 0.1749, 0.4453, 0.3102], ["Al", 0.7416, 0.1725, 0.4172], ["Hf", 0.4451, 0.0081, 0.8234], ["O", 0.951, 0.7059, 0.9526], ["O", 0.2707, 0.7264, 0.429], ["O", 0.7215, 0.6302, 0.921], ["O", 0.2753, 0.5058, 0.5498], ["O", 0.4401, 0.4168, 0.3928], ["N", 0.7145, 0.6995, 0.687], ["O", 0.7061, 0.3088, 0.0462], ["Hf", 0.813, 0.765, 0.8345], ["O", 0.6703, 0.2067, 0.6939], ["O", 0.334, 0.7696, 0.2248], ["Al", 0.0512, 0.2102, 0.7334], ["Hf", 0.2014, 0.9336, 0.949], ["Al", 0.2099, 0.4528, 0.1562], ["N", 0.1316, 0.2153, 0.588], ["O", 0.1461, 0.812, 0.0798], ["N", 0.4853, 0.8463, 0.7581], ["O", 0.4869, 0.5898, 0.8185], ["O", 0.3622, 0.0255, 0.4734], ["O", 0.9238, 0.1846, 0.1241], ["Al", 0.9023, 0.4403, 0.8], ["Hf", 0.8716, 0.6763, 0.5699], ["Al", 0.415, 0.7333, 0.3567], ["Hf", 0.0947, 0.6864, 0.8357], ["O", 0.3477, 0.2207, 0.0055], ["N", 0.9269, 0.4181, 0.9734], ["O", 0.5233, 0.6307, 0.308], ["Hf", 0.2817, 0.1033, 0.6118], ["N", 0.5711, 0.188, 0.4548], ["O", 0.1266, 0.2688, 0.86], ["O", 0.264, 0.0217, 0.7794], ["O", 0.1824, 0.9522, 0.291], ["O", 0.0329, 0.4007, 0.4844], ["O", 0.9264, 0.3053, 0.7131], ["Al", 0.4365, 0.4805, 0.5413], ["Al", 0.5275, 0.2398, 0.6069], ["Al", 0.4194, 0.7274, 0.848], ["Hf", 0.6245, 0.7191, 0.0547], ["N", 0.0747, 0.684, 0.2613], ["O", 0.8602, 0.1001, 0.5128], ["O", 0.7189, 0.8534, 0.9869], ["O", 0.8548, 0.5053, 0.6541], ["N", 0.9142, 0.9081, 0.1832], ["N", 0.9515, 0.7327, 0.7215], ["O", 0.3781, 0.9799, 0.9932], ["Al", 0.9054, 0.3793, 0.572], ["Al", 0.0929, 0.4248, 0.9404], ["O", 0.3497, 0.5217, 0.1474], ["O", 0.9237, 0.4167, 0.2354], ["Al", 0.7867, 0.9211, 0.4693], ["Hf", 0.5043, 0.4611, 0.2206], ["Hf", 0.5787, 0.7978, 0.6111], ["Hf", 0.2866, 0.6869, 0.0665], ["O", 0.5169, 0.6142, 0.5742], ["Hf", 0.5486, 0.006, 0.4204], ["O", 0.4502, 0.1274, 0.6913], ["O", 0.6755, 0.4687, 0.2863]]}, "structure_after_r2scan": {"lattice_angstrom": [[11.155, -0.054, -0.083], [-0.054, 11.245, -0.23], [-0.083, -0.23, 11.325]], "sites_fractional": [["Hf", 0.7085, 0.6481, 0.3057], ["Al", 0.1916, 0.7947, 0.3025], ["Al", 0.7518, 0.9366, 0.2038], ["Al", 0.0278, 0.104, 0.4982], ["Hf", 0.4614, 0.1198, 0.0815], ["O", 0.0561, 0.5043, 0.8098], ["O", 0.7057, 0.0528, 0.1042], ["N", 0.5698, 0.1005, 0.9248], ["Hf", 0.6254, 0.5447, 0.7299], ["O", 0.9152, 0.8702, 0.5467], ["O", 0.7742, 0.9389, 0.8016], ["O", 0.2898, 0.2123, 0.3443], ["Al", 0.4507, 0.2543, 0.3607], ["O", 0.1819, 0.7473, 0.6708], ["O", 0.4386, 0.0428, 0.2498], ["O", 0.1601, 0.5541, 0.0307], ["O", 0.4576, 0.7376, 0.0099], ["O", 0.4976, 0.8296, 0.4482], ["O", 0.0471, 0.6377, 0.505], ["Al", 0.1941, 0.2113, 0.9972], ["O", 0.8169, 0.6337, 0.1487], ["Hf", 0.0563, 0.892, 0.6701], ["Al", 0.7663, 0.1956, 0.1368], ["Al", 0.2985, 0.0526, 0.3261], ["O", 0.7523, 0.2432, 0.2807], ["O", 0.8004, 0.322, 0.4761], ["Hf", 0.9739, 0.7481, 0.125], ["N", 0.2622, 0.7382, 0.8965], ["O", 0.3588, 0.2746, 0.5564], ["Al", 0.9762, 0.3297, 0.1097], ["O", 0.0679, 0.8845, 0.8478], ["Hf", 0.7921, 0.0707, 0.687], ["Hf", 0.6698, 0.2455, 0.8717], ["O", 0.0333, 0.1377, 0.3499], ["O", 0.8006, 0.1399, 0.8825], ["N", 0.1432, 0.0711, 0.0546], ["N", 0.7191, 0.0051, 0.3481], ["Hf", 0.0234, 0.5389, 0.3512], ["O", 0.4903, 0.2764, 0.2064], ["Hf", 0.0341, 0.0478, 0.196], ["O", 0.8433, 0.5526, 0.406], ["Al", 0.7997, 0.3898, 0.3362], ["O", 0.727, 0.4214, 0.8383], ["Al", 0.2014, 0.6524, 0.547], ["Hf", 0.7681, 0.4866, 0.0266], ["N", 0.6643, 0.9625, 0.5785], ["O", 0.7478, 0.759, 0.4438], ["O", 0.5387, 0.3997, 0.6395], ["N", 0.1347, 0.3369, 0.0822], ["Hf", 0.2075, 0.3407, 0.4685], ["Al", 0.7141, 0.0078, 0.9418], ["O", 0.6623, 0.7992, 0.2079], ["O", 0.1323, 0.9894, 0.5414], ["O", 0.9816, 0.0675, 0.7138], ["O", 0.5969, 0.5426, 0.0889], ["O", 0.1766, 0.4467, 0.3121], ["Al", 0.7427, 0.1722, 0.4172], ["Hf", 0.4377, 0.0093, 0.8178], ["O", 0.9536, 0.7058, 0.9496], ["O", 0.2699, 0.7266, 0.43], ["O", 0.7243, 0.6281, 0.9174], ["O", 0.2773, 0.5082, 0.5492], ["O", 0.4437, 0.4141, 0.3926], ["N", 0.7161, 0.702, 0.6872], ["O", 0.705, 0.31, 0.0482], ["Hf", 0.8154, 0.7678, 0.8349], ["O", 0.6703, 0.2059, 0.6948], ["O", 0.3338, 0.77, 0.2296], ["Al", 0.0533, 0.2118, 0.7322], ["Hf", 0.1995, 0.9307, 0.9564], ["Al", 0.2095, 0.4569, 0.1597], ["N", 0.1293, 0.2162, 0.5859], ["O", 0.1477, 0.814, 0.0834], ["N", 0.4823, 0.8451, 0.7588], ["O", 0.4899, 0.5931, 0.819], ["O", 0.3603, 0.0253, 0.4677], ["O", 0.9218, 0.1837, 0.1221], ["Al", 0.8995, 0.4374, 0.8021], ["Hf", 0.8692, 0.6769, 0.5692], ["Al", 0.4138, 0.7302, 0.3587], ["Hf", 0.0934, 0.6838, 0.8295], ["O", 0.3515, 0.2187, 0.0013], ["N", 0.9271, 0.4154, 0.973], ["O", 0.5237, 0.6278, 0.3139], ["Hf", 0.2795, 0.1038, 0.6069], ["N", 0.5712, 0.188, 0.4555], ["O", 0.1296, 0.2702, 0.8608], ["O", 0.2574, 0.0206, 0.7697], ["O", 0.1794, 0.9529, 0.29], ["O", 0.0342, 0.4051, 0.4854], ["O", 0.9268, 0.3045, 0.7107], ["Al", 0.4385, 0.4794, 0.5418], ["Al", 0.5266, 0.2405, 0.6074], ["Al", 0.417, 0.7285, 0.8489], ["Hf", 0.6244, 0.7182, 0.0482], ["N", 0.0735, 0.6837, 0.2612], ["O", 0.8608, 0.1002, 0.5162], ["O", 0.7151, 0.8552, 0.9839], ["O", 0.8538, 0.5057, 0.658], ["N", 0.9125, 0.9086, 0.1791], ["N", 0.9532, 0.7367, 0.7198], ["O", 0.3783, 0.9782, 0.9869], ["Al", 0.9089, 0.3803, 0.5737], ["Al", 0.0939, 0.4235, 0.9418], ["O", 0.3514, 0.5232, 0.1502], ["O", 0.9219, 0.4147, 0.2342], ["Al", 0.7867, 0.9202, 0.4704], ["Hf", 0.5044, 0.4591, 0.2212], ["Hf", 0.5772, 0.7963, 0.613], ["Hf", 0.2857, 0.6867, 0.068], ["O", 0.5187, 0.6143, 0.577], ["Hf", 0.5493, 0.0037, 0.4247], ["O", 0.4497, 0.1278, 0.689], ["O", 0.6778, 0.4668, 0.2815]]}, "run_times": ["r²SCAN and HSE06 on the channel's crystal in our DFT code (8 atoms): 26 s on 16 vCPUs (Intel Xeon).", "melt, quench and vibrations of the glass with PET-MAD, 6 runs (114 atoms): 3,104 to 4,281 s each on 4 vCPUs (AMD EPYC).", "r²SCAN relaxation of the glass in our DFT code, 6 runs (114 atoms): 205 to 747 s each on 16 vCPUs (Intel Xeon).", "levels of the glass in our DFT code, once with HSE06 and twice with dielectric-dependent PBE0, 6 runs (114 atoms): 409 to 640 s each on 16 vCPUs (AMD EPYC).", "melt and quench of the insulator on the channel with PET-MAD, 10 runs (227 atoms): 596 to 2,962 s each on 16 vCPUs (AMD EPYC, Intel Xeon).", "r²SCAN relaxation of the stack in our DFT code, 10 runs (227 atoms): 126 to 429 s each on 16 vCPUs (AMD EPYC, Intel Xeon)."]}